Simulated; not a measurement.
{"formula": "TiCo3", "space_group": "R-3m", "property": "electric field gradients and quadrupole couplings", "method": {"name": "r²SCAN", "program": "dft", "known_error": "In our tests on 74 crystals, none a known magnet or with a U, 83 quadrupole couplings lay typically 10% from the measured ones, but small ones can be far off, and in four salts with nearly degenerate d orbitals Fe's Mössbauer splittings were mostly 1.6 to 3 times too large."}, "notes": ["The gradients are for atoms at rest. Vzz is the tensor's principal value of largest size. A coupling is the size of eQVzz/h, for the isotope's tabulated quadrupole moment Q (Stone, IAEA, INDC(NDS)-0833, 2021). A site's number counts its element's sites in the structure's order.", "The gradients are those of the magnetic state, whose order, uneven filling of the orbitals or slight distortion can give a site a gradient or an asymmetry that the structure's symmetry forbids. Where it makes a site's atoms differ, the largest is given. An NQR line leaves out the hyperfine field of that order, which would split it.", "The remaining notes are on the crystal's structure and ground state.", "r²SCAN puts the magnetic metals Cr, Fe and Co too low in energy beside many of their compounds, so one that has been made can seem unstable, most of all where that element is among its competing phases.", "r²SCAN can give a metal moments that are too large, or that the real one lacks, and can choose the wrong order."], "caution": "Some of these results are doubtful; see the notes after them.", "values": {"sites": {"Ti1": {"Vzz_1e21_V_per_m2": -1.42, "asymmetry": 0.0, "isotope": "49Ti", "quadrupole_coupling_size_MHz": 8.49, "highest_NQR_line_MHz": 1.82}, "Ti2": {"Vzz_1e21_V_per_m2": -0.75, "asymmetry": 0.0, "isotope": "49Ti", "quadrupole_coupling_size_MHz": 4.5, "highest_NQR_line_MHz": 0.964}, "Co1": {"Vzz_1e21_V_per_m2": 2.09, "asymmetry": 0.91, "Vzz_axis": "at 52° to its shortest bond (to Co)", "isotope": "59Co", "quadrupole_coupling_size_MHz": 21.3, "highest_NQR_line_MHz": 4.15}, "Co2": {"Vzz_1e21_V_per_m2": -1.25, "asymmetry": 0.52, "Vzz_axis": "at 37° to its shortest bond (to Co)", "isotope": "59Co", "quadrupole_coupling_size_MHz": 12.6, "highest_NQR_line_MHz": 2.63}}}, "structure": {"cell": {"a": 5.068, "c": 18.799}, "sites": [["Ti", "3a", 0, 0, 0], ["Ti", "6c", 0, 0, 0.2182], ["Co", "9e", 0.5, 0, 0], ["Co", "18h", 0.1607, 0.8393, 0.5574]], "relaxed_in": "r²SCAN", "starting_structure": "a calculated one from the Alexandria database"}, "ground_state": {"method": "r²SCAN", "program": "dft", "energy_above_hull_meV_per_atom": 66, "magnetic_order": "ferrimagnetic"}, "notes_on_the_results": {"notes": ["By Löwdin's projections, Co1's d orbitals hold 7.81 electrons, and dxy + dx²−y² − (dxz + dyz)/2 − dz² is +0.17, with z along the axis of Vzz; Co2's d orbitals hold 7.85 electrons, and dxy + dx²−y² − (dxz + dyz)/2 − dz² is 0.00, with z along the axis of Vzz. These counts move charge from anions to cations, so they compare only between sites with like neighbours, and to about 0.03 electron. A positive imbalance makes Vzz more positive, but uneven p orbitals, which aren't counted, often outweigh it.", "At Ti1 and Ti2, a coarser mesh of k-points may change the gradient by up to a quarter, or by 0.04 × 10²¹ V/m² where it is small.", "Where the asymmetry is near 1, Vzz's sign and axis say little.", "The remaining notes are on the crystal's structure and ground state.", "Another structure of this formula, a measured one (COD 1523987) in space group Pm-3m, lies 22 meV per atom below the crystal."]}, "run_times": {"this_property": ["r²SCAN single point with electric field gradients, 2 runs (12 atoms, spin-polarised): 75 s (700 k-points) and 1.8 min (1,600 k-points) on 16 vCPUs (Intel Xeon).", "r²SCAN single point (12 atoms, 700 k-points, spin-polarised): 40 s on 16 vCPUs (Intel Xeon).", "Together these used 59 vCPU-minutes."]}}